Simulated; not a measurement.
{"formula": "Ba3Rh2O9", "space_group": "R-3c", "property": "electric field gradients and quadrupole couplings", "method": {"name": "r²SCAN", "program": "dft", "known_error": "In our tests on 74 crystals, none a known magnet or with a U, 83 quadrupole couplings lay typically 10% from the measured ones, but small ones can be far off, and in four salts with nearly degenerate d orbitals Fe's Mössbauer splittings were mostly 1.6 to 3 times too large."}, "notes": ["The gradients are for atoms at rest. Vzz is the tensor's principal value of largest size. A coupling is the size of eQVzz/h, for the isotope's tabulated quadrupole moment Q (Stone, IAEA, INDC(NDS)-0833, 2021). A site's number counts its element's sites in the structure's order.", "The gradients are those of the magnetic state, whose order, uneven filling of the orbitals or slight distortion can give a site a gradient or an asymmetry that the structure's symmetry forbids. Where it makes a site's atoms differ, the largest is given. An NQR line leaves out the hyperfine field of that order, which would split it.", "The remaining notes are on the crystal's structure and ground state.", "r²SCAN can choose the wrong magnetic order, or give one to a crystal that really has none."], "caution": "Some of these results are doubtful; see the notes after them.", "values": {"sites": {"Ba": {"Vzz_1e21_V_per_m2": -2.22, "asymmetry": 0.85, "isotope": "137Ba", "quadrupole_coupling_size_MHz": 12.7, "highest_NQR_line_MHz": 7.06}, "Rh": {"Vzz_1e21_V_per_m2": -1.47, "asymmetry": 0.0}, "O1": {"Vzz_1e21_V_per_m2": -9.71, "asymmetry": 0.03, "Vzz_axis": "at right angles to c", "isotope": "17O", "quadrupole_coupling_size_MHz": 6.01, "highest_NQR_line_MHz": 1.8}, "O2": {"Vzz_1e21_V_per_m2": 7.52, "asymmetry": 0.01, "Vzz_axis": "towards a neighbouring Rh", "isotope": "17O", "quadrupole_coupling_size_MHz": 4.65, "highest_NQR_line_MHz": 1.4}}}, "structure": {"cell": {"a": 10.002, "c": 13.884}, "sites": [["Ba", "18e", 0.3337, 0, 0.25], ["Rh", "12c", 0, 0, 0.1494], ["O", "18e", 0.851, 0, 0.25], ["O", "36f", 0.0007, 0.1625, 0.4132]], "relaxed_in": "r²SCAN", "starting_structure": "a calculated one from the Alexandria database"}, "ground_state": {"method": "r²SCAN", "program": "dft", "energy_above_hull_meV_per_atom": 0, "magnetic_order": "antiferromagnetic"}, "notes_on_the_results": {"notes": ["By Löwdin's projections, O1's p orbital along the axis of Vzz holds 1.78 electrons, and the two across it 1.56 each on average; O2's p orbital along the axis of Vzz holds 1.46 electrons, and the two across it 1.64 each on average. These counts move charge from anions to cations, so they compare only between sites with like neighbours, and to about 0.03 electron. In our tests such counts followed large changes of a gradient, but not always those of about 10%.", "Where the asymmetry is near 1, Vzz's sign and axis say little.", "The remaining notes are on the crystal's structure and ground state.", "Without a U, the gap in r²SCAN of a compound with moments on an open d shell can be several times too narrow.", "The ground state leaves out spin–orbit coupling, which is strong on Rh, and can change or remove the moments, and with them the order and any gap."]}, "run_times": {"this_property": ["r²SCAN single point with electric field gradients (28 atoms, 108 k-points, spin-polarised): 34 s on 16 vCPUs (AMD EPYC).", "r²SCAN single point (28 atoms, 108 k-points, spin-polarised): 38 s on 16 vCPUs (AMD EPYC).", "Together these used 19 vCPU-minutes."]}}